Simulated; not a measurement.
{"formula": "Cs2NbF6", "space_group": "P-3m1", "property": "altermagnetism and spin splitting", "method": {"name": "r²SCAN", "program": "dft", "known_error": "Its classing of a given order agreed with a second analysis for all 137 antiferromagnets in our tests, so it is as sure as the calculated order and structure."}, "notes": ["These values belong to the calculated collinear order, which may well not be the real one, and another order would have others.", "In the calculated order, spins are opposed in all of the Nb–Nb pairs at 4.85 Å and in none at 6.42 Å. The real crystal's pattern can be another.", "The remaining notes are on the crystal's structure and ground state.", "r²SCAN can choose the wrong magnetic order, or give one to a crystal that really has none."], "caution": "The crystal's structure or ground state is in some doubt; see the notes after the results.", "values": {"is_altermagnet": false, "largest_spin_moment_within_a_sphere_μB": 0.49}, "structure": {"cell": {"a": 6.422, "c": 4.855}, "sites": [["Cs", "2d", "1/3", "2/3", 0.3003], ["Nb", "1a", 0, 0, 0], ["F", "6i", 0.1532, 0.8468, 0.7888]], "relaxed_in": "r²SCAN", "starting_structure": "a calculated one from the Materials Project"}, "ground_state": {"method": "r²SCAN", "program": "dft", "energy_above_hull_meV_per_atom": 0, "magnetic_order": "antiferromagnetic", "kind_of_order_is_decided_in_this_method": false}, "notes_on_the_results": {"notes": ["It isn't an altermagnet, since a translation takes one spin's atoms to the other's, which makes the two spins' bands the same at every k-point. None of the orders that were searched is one.", "The remaining notes are on the crystal's structure and ground state.", "Learned potentials relaxed some other structures of this formula and put them higher, and DFT didn't calculate them, so one may still be lower.", "The magnetic order is undecided, since the lowest states are too close to rank with confidence.", "The gap depends on the order: in r²SCAN and on the same k-points, another state, with a net moment of 1.0 μB per formula unit, has a gap that is 0.08 eV narrower.", "Without a U, the gap in r²SCAN of a compound with moments on an open d shell can be several times too narrow."]}}